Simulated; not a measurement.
{"material": "amorphous PScO₄ on GaN", "family": "amorphous insulators on GaN and silicon carbide", "design": {"channel": "GaN", "host": "P", "guest": "Sc", "share": 0.5, "nitrogen": 0}, "what": "one periodic stack of amorphous PScO₄ and GaN(0001), with two interfaces", "formula": "Ga120Sc19H18N120O85P19", "method": "Quenched from the melt with the learned potential PET-MAD, and partly relaxed in r²SCAN with the channel's inner planes held. The barriers use this stack's line-up, HSE06 edges for the channel, and dielectric-dependent PBE0 edges for the vibrating glass. The channel is two mirrored halves, whose backs are capped with hydrogen and face each other across a gap.", "check_against_measurements": {"summary": "Barriers for holes were compared with 18 photoemission values from three groups, mostly of simple oxides on GaN. A change of insulator within one group's values was 0.63 eV off, against 1.03 eV for predicting no change, but among the metal oxides alone it was hardly better than predicting no change. Barriers for electrons failed the same check (1.6 eV off, no better than no change), and oxynitrides, the interface's own dipole and the other properties are unchecked.", "properties": {"barrier for holes": {"bar": "missed, with an error in a change of 0.63 eV, where 0.5 was allowed and predicting no change gives 1.03", "least_change_taken_as_resolved": "0.65 eV"}}, "failed": {"barrier for electrons": "an error in a change of 1.63 eV, against a bar of 0.50 and 1.60 for predicting no change"}}, "known_limit": "Against 12 measured cases on GaN and SiC, ten of this method's conduction edges were within about 0.8 eV, as often high as low. MgO's was about 3 eV too low, and that of an oxide of Al and Ti 1.5 eV too high. So a change in the barrier for electrons between insulators was no better than predicting none.", "caveats": ["By our own rule, a cell is partly crystallised if its cations' strongest Bragg peak is over half a perfect crystal's. Glassy ones have 0.15 to 0.4 of it, and some lie between.", "The hybrid's gaps of these glasses can miss those of real films by about 2 eV either way. Silica's is 9.9 eV against a measured 8.9 (Afanas'ev and Stesmans, 2000), and MgO's barriers on GaN are 2.3 eV for holes and 0.1 for electrons, against a measured 1.2 and 2.8 (Supardan and colleagues, 2019)."], "quench_ps": 13.8, "partly_crystallised": false, "strongest_bragg_peak_of_the_cations": 0.25, "barriers_ev": {"electrons": 2.503, "holes": 2.552}, "r2scan_gap_at_one_k_point_ev": 1.963, "largest_force_left_ev_angstrom": 0.127, "structure_from_learned_potential": {"lattice_angstrom": [[9.567, 5.524, 0.0], [-9.567, 5.524, 0.0], [0.0, 0.0, 47.47]], "sites_fractional": [["Ga", 0.9966, 0.5004, 0.5902], ["Ga", 0.1653, 0.8387, 0.5898], ["Ga", 0.9985, 0.9978, 0.5888], ["Ga", 0.1634, 0.3319, 0.5928], ["Ga", 0.3281, 0.6588, 0.5921], ["Ga", 0.3365, 0.1806, 0.5917], ["Ga", 0.489, 0.4876, 0.595], ["Ga", 0.6647, 0.8268, 0.5884], ["Ga", 0.4991, 0.0026, 0.5931], ["Ga", 0.6691, 0.3348, 0.5894], ["Ga", 0.8298, 0.6631, 0.5884], ["Ga", 0.8304, 0.162, 0.59], ["N", 0.1662, 0.6695, 0.5784], ["N", 0.3348, 0.008, 0.5786], ["N", 0.1627, 0.1666, 0.5776], ["N", 0.3299, 0.495, 0.5782], ["N", 0.4958, 0.8302, 0.5796], ["N", 0.5067, 0.3374, 0.5765], ["N", 0.6607, 0.6592, 0.5772], ["N", 0.8295, 0.9956, 0.5761], ["N", 0.666, 0.1655, 0.5778], ["N", 0.8338, 0.4994, 0.5753], ["N", 0.9954, 0.8312, 0.5762], ["N", 0.9962, 0.3318, 0.578], ["Ga", 0.1667, 0.667, 0.5367], ["Ga", 0.3344, 0.0023, 0.5371], ["Ga", 0.1668, 0.1675, 0.5365], ["Ga", 0.3337, 0.4989, 0.5372], ["Ga", 0.4988, 0.8329, 0.5371], ["Ga", 0.5011, 0.3349, 0.5362], ["Ga", 0.6651, 0.6644, 0.5364], ["Ga", 0.8329, 0.9995, 0.5355], ["Ga", 0.6664, 0.1666, 0.5366], ["Ga", 0.8333, 0.4996, 0.5353], ["Ga", 0.9992, 0.8329, 0.5356], ["Ga", 1.0, 0.3332, 0.5367], ["N", 0.0, 0.5, 0.5229], ["N", 0.1667, 0.8333, 0.5229], ["N", 0.0, 0.0, 0.5229], ["N", 0.1667, 0.3333, 0.5229], ["N", 0.3333, 0.6667, 0.5229], ["N", 0.3333, 0.1667, 0.5229], ["N", 0.5, 0.5, 0.5229], ["N", 0.6667, 0.8333, 0.5229], ["N", 0.5, 0.0, 0.5229], ["N", 0.6667, 0.3333, 0.5229], ["N", 0.8333, 0.6667, 0.5229], ["N", 0.8333, 0.1667, 0.5229], ["Ga", 0.0, 0.5, 0.4816], ["Ga", 0.1667, 0.8333, 0.4816], ["Ga", 0.0, 0.0, 0.4816], ["Ga", 0.1667, 0.3333, 0.4816], ["Ga", 0.3333, 0.6667, 0.4816], ["Ga", 0.3333, 0.1667, 0.4816], ["Ga", 0.5, 0.5, 0.4816], ["Ga", 0.6667, 0.8333, 0.4816], ["Ga", 0.5, 0.0, 0.4816], ["Ga", 0.6667, 0.3333, 0.4816], ["Ga", 0.8333, 0.6667, 0.4816], ["Ga", 0.8333, 0.1667, 0.4816], ["N", 0.1667, 0.6667, 0.4682], ["N", 0.3333, 1.0, 0.4682], ["N", 0.1667, 0.1667, 0.4682], ["N", 0.3333, 0.5, 0.4682], ["N", 0.5, 0.8333, 0.4682], ["N", 0.5, 0.3333, 0.4682], ["N", 0.6667, 0.6667, 0.4682], ["N", 0.8333, 1.0, 0.4682], ["N", 0.6667, 0.1667, 0.4682], ["N", 0.8333, 0.5, 0.4682], ["N", 0.0, 0.8333, 0.4682], ["N", 1.0, 0.3333, 0.4682], ["Ga", 0.1667, 0.6667, 0.4269], ["Ga", 0.3333, 1.0, 0.4269], ["Ga", 0.1667, 0.1667, 0.4269], ["Ga", 0.3333, 0.5, 0.4269], ["Ga", 0.5, 0.8333, 0.4269], ["Ga", 0.5, 0.3333, 0.4269], ["Ga", 0.6667, 0.6667, 0.4269], ["Ga", 0.8333, 1.0, 0.4269], ["Ga", 0.6667, 0.1667, 0.4269], ["Ga", 0.8333, 0.5, 0.4269], ["Ga", 0.0, 0.8333, 0.4269], ["Ga", 1.0, 0.3333, 0.4269], ["N", 0.0, 0.5, 0.4134], ["N", 0.1667, 0.8333, 0.4134], ["N", 0.0, 0.0, 0.4134], ["N", 0.1667, 0.3333, 0.4134], ["N", 0.3333, 0.6667, 0.4134], ["N", 0.3333, 0.1667, 0.4134], ["N", 0.5, 0.5, 0.4134], ["N", 0.6667, 0.8333, 0.4134], ["N", 0.5, 0.0, 0.4134], ["N", 0.6667, 0.3333, 0.4134], ["N", 0.8333, 0.6667, 0.4134], ["N", 0.8333, 0.1667, 0.4134], ["Ga", 0.0, 0.5, 0.3722], ["Ga", 0.1667, 0.8333, 0.3722], ["Ga", 0.0, 0.0, 0.3722], ["Ga", 0.1667, 0.3333, 0.3722], ["Ga", 0.3333, 0.6667, 0.3722], ["Ga", 0.3333, 0.1667, 0.3722], ["Ga", 0.5, 0.5, 0.3722], ["Ga", 0.6667, 0.8333, 0.3722], ["Ga", 0.5, 0.0, 0.3722], ["Ga", 0.6667, 0.3333, 0.3722], ["Ga", 0.8333, 0.6667, 0.3722], ["Ga", 0.8333, 0.1667, 0.3722], ["N", 0.1667, 0.6667, 0.3587], ["N", 0.3333, 1.0, 0.3587], ["N", 0.1667, 0.1667, 0.3587], ["N", 0.3333, 0.5, 0.3587], ["N", 0.5, 0.8333, 0.3587], ["N", 0.5, 0.3333, 0.3587], ["N", 0.6667, 0.6667, 0.3587], ["N", 0.8333, 1.0, 0.3587], ["N", 0.6667, 0.1667, 0.3587], ["N", 0.8333, 0.5, 0.3587], ["N", 0.0, 0.8333, 0.3587], ["N", 1.0, 0.3333, 0.3587], ["H", 0.3333, 1.0, 0.3372], ["H", 0.1667, 0.1667, 0.3372], ["H", 0.3333, 0.5, 0.3372], ["H", 0.5, 0.8333, 0.3372], ["H", 0.6667, 0.6667, 0.3372], ["H", 0.6667, 0.1667, 0.3372], ["H", 0.8333, 0.5, 0.3372], ["H", 0.0, 0.8333, 0.3372], ["H", 1.0, 0.3333, 0.3372], ["Ga", 0.0014, 0.4997, 0.9983], ["Ga", 0.1668, 0.8337, 0.0008], ["Ga", 0.9993, 0.9975, 0.9984], ["Ga", 0.1698, 0.3377, 0.9986], ["Ga", 0.3335, 0.6681, 0.9991], ["Ga", 0.334, 0.166, 0.0005], ["Ga", 0.5065, 0.5036, 0.9988], ["Ga", 0.6654, 0.8308, 0.0032], ["Ga", 0.4947, 0.9985, 0.0043], ["Ga", 0.6726, 0.3272, 0.9982], ["Ga", 0.8345, 0.6651, 0.9989], ["Ga", 0.8359, 0.1614, 0.9984], ["N", 0.1667, 0.6669, 0.0131], ["N", 0.3299, 0.0008, 0.0159], ["N", 0.1665, 0.1673, 0.0119], ["N", 0.3374, 0.5016, 0.0131], ["N", 0.4979, 0.8327, 0.0149], ["N", 0.5056, 0.3331, 0.0113], ["N", 0.6689, 0.6652, 0.0146], ["N", 0.8359, 0.9989, 0.0137], ["N", 0.6696, 0.1613, 0.0136], ["N", 0.8332, 0.497, 0.0124], ["N", 0.0002, 0.8335, 0.013], ["N", 0.9988, 0.3297, 0.0127], ["Ga", 0.1667, 0.6664, 0.0542], ["Ga", 0.3321, 0.9999, 0.0559], ["Ga", 0.1662, 0.1668, 0.0538], ["Ga", 0.3341, 0.5004, 0.0541], ["Ga", 0.4991, 0.8323, 0.0554], ["Ga", 0.5015, 0.3339, 0.0537], ["Ga", 0.667, 0.6657, 0.0549], ["Ga", 0.8345, 0.0009, 0.0546], ["Ga", 0.6683, 0.1668, 0.0548], ["Ga", 0.8336, 0.4997, 0.0538], ["Ga", 0.9996, 0.8335, 0.0542], ["Ga", 0.9999, 0.3329, 0.0538], ["N", 0.0, 0.5, 0.0682], ["N", 0.1667, 0.8333, 0.0682], ["N", 0.0, 0.0, 0.0682], ["N", 0.1667, 0.3333, 0.0682], ["N", 0.3333, 0.6667, 0.0682], ["N", 0.3333, 0.1667, 0.0682], ["N", 0.5, 0.5, 0.0682], ["N", 0.6667, 0.8333, 0.0682], ["N", 0.5, 0.0, 0.0682], ["N", 0.6667, 0.3333, 0.0682], ["N", 0.8333, 0.6667, 0.0682], ["N", 0.8333, 0.1667, 0.0682], ["Ga", 0.0, 0.5, 0.1094], ["Ga", 0.1667, 0.8333, 0.1094], ["Ga", 0.0, 0.0, 0.1094], ["Ga", 0.1667, 0.3333, 0.1094], ["Ga", 0.3333, 0.6667, 0.1094], ["Ga", 0.3333, 0.1667, 0.1094], ["Ga", 0.5, 0.5, 0.1094], ["Ga", 0.6667, 0.8333, 0.1094], ["Ga", 0.5, 0.0, 0.1094], ["Ga", 0.6667, 0.3333, 0.1094], ["Ga", 0.8333, 0.6667, 0.1094], ["Ga", 0.8333, 0.1667, 0.1094], ["N", 0.1667, 0.6667, 0.1229], ["N", 0.3333, 1.0, 0.1229], ["N", 0.1667, 0.1667, 0.1229], ["N", 0.3333, 0.5, 0.1229], ["N", 0.5, 0.8333, 0.1229], ["N", 0.5, 0.3333, 0.1229], ["N", 0.6667, 0.6667, 0.1229], ["N", 0.8333, 1.0, 0.1229], ["N", 0.6667, 0.1667, 0.1229], ["N", 0.8333, 0.5, 0.1229], ["N", 0.0, 0.8333, 0.1229], ["N", 1.0, 0.3333, 0.1229], ["Ga", 0.1667, 0.6667, 0.1641], ["Ga", 0.3333, 1.0, 0.1641], ["Ga", 0.1667, 0.1667, 0.1641], ["Ga", 0.3333, 0.5, 0.1641], ["Ga", 0.5, 0.8333, 0.1641], ["Ga", 0.5, 0.3333, 0.1641], ["Ga", 0.6667, 0.6667, 0.1641], ["Ga", 0.8333, 1.0, 0.1641], ["Ga", 0.6667, 0.1667, 0.1641], ["Ga", 0.8333, 0.5, 0.1641], ["Ga", 0.0, 0.8333, 0.1641], ["Ga", 1.0, 0.3333, 0.1641], ["N", 0.0, 0.5, 0.1776], ["N", 0.1667, 0.8333, 0.1776], ["N", 0.0, 0.0, 0.1776], ["N", 0.1667, 0.3333, 0.1776], ["N", 0.3333, 0.6667, 0.1776], ["N", 0.3333, 0.1667, 0.1776], ["N", 0.5, 0.5, 0.1776], ["N", 0.6667, 0.8333, 0.1776], ["N", 0.5, 0.0, 0.1776], ["N", 0.6667, 0.3333, 0.1776], ["N", 0.8333, 0.6667, 0.1776], ["N", 0.8333, 0.1667, 0.1776], ["Ga", 0.0, 0.5, 0.2188], ["Ga", 0.1667, 0.8333, 0.2188], ["Ga", 0.0, 0.0, 0.2188], ["Ga", 0.1667, 0.3333, 0.2188], ["Ga", 0.3333, 0.6667, 0.2188], ["Ga", 0.3333, 0.1667, 0.2188], ["Ga", 0.5, 0.5, 0.2188], ["Ga", 0.6667, 0.8333, 0.2188], ["Ga", 0.5, 0.0, 0.2188], ["Ga", 0.6667, 0.3333, 0.2188], ["Ga", 0.8333, 0.6667, 0.2188], ["Ga", 0.8333, 0.1667, 0.2188], ["N", 0.1667, 0.6667, 0.2323], ["N", 0.3333, 1.0, 0.2323], ["N", 0.1667, 0.1667, 0.2323], ["N", 0.3333, 0.5, 0.2323], ["N", 0.5, 0.8333, 0.2323], ["N", 0.5, 0.3333, 0.2323], ["N", 0.6667, 0.6667, 0.2323], ["N", 0.8333, 1.0, 0.2323], ["N", 0.6667, 0.1667, 0.2323], ["N", 0.8333, 0.5, 0.2323], ["N", 0.0, 0.8333, 0.2323], ["N", 1.0, 0.3333, 0.2323], ["H", 0.3333, 1.0, 0.2538], ["H", 0.1667, 0.1667, 0.2538], ["H", 0.3333, 0.5, 0.2538], ["H", 0.5, 0.8333, 0.2538], ["H", 0.6667, 0.6667, 0.2538], ["H", 0.6667, 0.1667, 0.2538], ["H", 0.8333, 0.5, 0.2538], ["H", 0.0, 0.8333, 0.2538], ["H", 1.0, 0.3333, 0.2538], ["O", 0.1893, 0.3699, 0.9604], ["O", 0.3444, 0.9965, 0.92], ["O", 0.1365, 0.8869, 0.6253], ["Sc", 0.9573, 0.1083, 0.7083], ["P", 0.659, 0.7148, 0.7682], ["Sc", 0.5241, 0.8659, 0.9431], ["O", 0.892, 0.2681, 0.7032], ["O", 0.7498, 0.9945, 0.7276], ["Sc", 0.6678, 0.5186, 0.6959], ["O", 0.0507, 0.8137, 0.6753], ["O", 0.5408, 0.3862, 0.8739], ["O", 0.4952, 0.8178, 0.7294], ["P", 0.5377, 0.4795, 0.7529], ["P", 0.153, 0.7063, 0.8381], ["O", 0.1011, 0.7209, 0.8085], ["O", 0.0133, 0.3999, 0.7932], ["O", 0.6923, 0.369, 0.6286], ["Sc", 0.1626, 0.2277, 0.8844], ["O", 0.4926, 0.0592, 0.8637], ["O", 0.8757, 0.1448, 0.9578], ["O", 0.5917, 0.2746, 0.9186], ["O", 0.3028, 0.4166, 0.9038], ["O", 0.275, 0.0518, 0.6638], ["O", 0.6304, 0.4351, 0.7393], ["P", 0.8849, 0.9821, 0.8335], ["O", 0.0357, 0.778, 0.7524], ["O", 0.7119, 0.2752, 0.9628], ["P", 0.3245, 0.9973, 0.9514], ["P", 0.8531, 0.0092, 0.6412], ["P", 0.6005, 0.7166, 0.6506], ["O", 0.0754, 0.316, 0.7367], ["O", 0.983, 0.0194, 0.6278], ["O", 0.2825, 0.7006, 0.7623], ["Sc", 0.9398, 0.462, 0.8838], ["O", 0.4464, 0.98, 0.9655], ["O", 0.3414, 0.1375, 0.9618], ["Sc", 0.6309, 0.7944, 0.8834], ["Sc", 0.8914, 0.6775, 0.8234], ["P", 0.2073, 0.4849, 0.6493], ["O", 0.8526, 0.0544, 0.8085], ["O", 0.0076, 0.1062, 0.8483], ["O", 0.1871, 0.8731, 0.962], ["Sc", 0.6588, 0.0213, 0.7943], ["O", 0.2723, 0.8569, 0.8466], ["P", 0.1784, 0.8981, 0.6564], ["O", 0.8419, 0.6828, 0.7173], ["O", 0.9205, 0.8702, 0.823], ["O", 0.2557, 0.7659, 0.7136], ["O", 0.8251, 0.6739, 0.9612], ["O", 0.8356, 0.321, 0.916], ["O", 0.3595, 0.3008, 0.6219], ["O", 0.0115, 0.4897, 0.961], ["O", 0.8536, 0.0074, 0.6725], ["Sc", 0.3146, 0.2571, 0.6633], ["O", 0.6197, 0.8093, 0.7818], ["O", 0.9868, 0.9963, 0.9585], ["O", 0.8647, 0.5029, 0.7859], ["Sc", 0.3606, 0.5233, 0.9408], ["O", 0.5998, 0.5624, 0.7829], ["O", 0.6955, 0.6404, 0.8948], ["O", 0.5269, 0.6146, 0.6267], ["O", 0.8018, 0.9266, 0.9207], ["Sc", 0.2962, 0.54, 0.8745], ["Sc", 0.4377, 0.1685, 0.8905], ["O", 0.1177, 0.512, 0.6702], ["P", 0.9254, 0.8, 0.7375], ["Sc", 0.0237, 0.2962, 0.8306], ["Sc", 0.2813, 0.3876, 0.7125], ["P", 0.8224, 0.5043, 0.639], ["O", 0.5673, 0.0353, 0.7026], ["O", 0.8478, 0.3098, 0.7529], ["O", 0.3067, 0.4555, 0.6668], ["O", 0.8179, 0.6324, 0.6272], ["O", 0.7467, 0.2384, 0.8], ["O", 0.5848, 0.6382, 0.7396], ["Sc", 0.0286, 0.3649, 0.9372], ["Sc", 0.081, 0.6391, 0.7681], ["O", 0.9143, 0.3455, 0.8529], ["O", 0.6561, 0.8338, 0.965], ["O", 0.6674, 0.6689, 0.6719], ["O", 0.823, 0.5091, 0.6715], ["O", 0.9575, 0.5103, 0.6284], ["O", 0.0206, 0.5159, 0.7274], ["P", 0.6132, 0.5402, 0.8695], ["O", 0.1134, 0.4964, 0.8997], ["O", 0.2046, 0.6054, 0.84], ["O", 0.3574, 0.6879, 0.9607], ["O", 0.8135, 0.1111, 0.6285], ["O", 0.5161, 0.6003, 0.8611], ["O", 0.7566, 0.9108, 0.8523], ["O", 0.2566, 0.8141, 0.6605], ["O", 0.5219, 0.5284, 0.9598], ["P", 0.3334, 0.713, 0.7318], ["O", 0.2582, 0.1328, 0.8804], ["O", 0.197, 0.3684, 0.852], ["O", 0.2804, 0.6132, 0.6297], ["O", 0.4994, 0.934, 0.8206], ["O", 0.8187, 0.7765, 0.7651], ["O", 0.5072, 0.0135, 0.6307], ["P", 0.6081, 0.9841, 0.7286], ["O", 0.4565, 0.8121, 0.8678], ["Sc", 0.4673, 0.9303, 0.6661], ["P", 0.9643, 0.3552, 0.7286], ["P", 0.9146, 0.0505, 0.9385], ["O", 0.5068, 0.7145, 0.9162], ["O", 0.5861, 0.037, 0.7568], ["P", 0.8633, 0.3618, 0.7851], ["O", 0.3836, 0.3897, 0.752], ["O", 0.7249, 0.58, 0.8455], ["O", 0.0183, 0.6638, 0.8558], ["O", 0.4615, 0.3809, 0.692], ["O", 0.9763, 0.9464, 0.7279], ["O", 0.7254, 0.8502, 0.6309], ["O", 0.6422, 0.0763, 0.9266], ["P", 0.4407, 0.9192, 0.8504], ["P", 0.6898, 0.2311, 0.9314], ["O", 0.1544, 0.2095, 0.6928], ["Sc", 0.6956, 0.6985, 0.9409], ["Sc", 0.0843, 0.6535, 0.6883], ["O", 0.0146, 0.1621, 0.9172], ["O", 0.3172, 0.5782, 0.7208], ["O", 0.1214, 0.3542, 0.6303], ["O", 0.5232, 0.7827, 0.6633]]}, "structure_after_r2scan": {"lattice_angstrom": [[9.567, 5.524, 0.0], [-9.567, 5.524, 0.0], [0.0, 0.0, 47.47]], "sites_fractional": [["Ga", 0.9975, 0.5013, 0.5907], ["Ga", 0.1669, 0.8408, 0.5905], ["Ga", 0.9995, 0.9991, 0.5894], ["Ga", 0.1636, 0.3301, 0.5923], ["Ga", 0.3279, 0.6578, 0.5926], ["Ga", 0.3347, 0.1745, 0.5928], ["Ga", 0.4994, 0.5023, 0.5922], ["Ga", 0.6667, 0.8306, 0.5888], ["Ga", 0.4988, 0.0006, 0.594], ["Ga", 0.6676, 0.3347, 0.59], ["Ga", 0.8324, 0.664, 0.5888], ["Ga", 0.8306, 0.1632, 0.5905], ["N", 0.1668, 0.6704, 0.5791], ["N", 0.3362, 0.0066, 0.5784], ["N", 0.1638, 0.1663, 0.5776], ["N", 0.3309, 0.4949, 0.5779], ["N", 0.496, 0.8288, 0.5798], ["N", 0.5045, 0.3395, 0.5776], ["N", 0.667, 0.6659, 0.5767], ["N", 0.8308, 0.9978, 0.5763], ["N", 0.6652, 0.1655, 0.5784], ["N", 0.8337, 0.4992, 0.5756], ["N", 0.997, 0.8323, 0.5767], ["N", 0.9969, 0.3331, 0.5783], ["Ga", 0.1668, 0.6674, 0.5369], ["Ga", 0.3346, 0.0021, 0.5371], ["Ga", 0.167, 0.1673, 0.5366], ["Ga", 0.3331, 0.4989, 0.5368], ["Ga", 0.4987, 0.8329, 0.5372], ["Ga", 0.5006, 0.3345, 0.5366], ["Ga", 0.6664, 0.6659, 0.5359], ["Ga", 0.8333, 1.0, 0.5356], ["Ga", 0.6662, 0.1663, 0.5368], ["Ga", 0.8333, 0.4995, 0.5355], ["Ga", 0.9995, 0.8332, 0.5358], ["Ga", 0.9997, 0.3333, 0.5368], ["N", 0.0, 0.5, 0.5229], ["N", 0.1667, 0.8333, 0.5229], ["N", 0.0, 0.0, 0.5229], ["N", 0.1667, 0.3333, 0.5229], ["N", 0.3333, 0.6667, 0.5229], ["N", 0.3333, 0.1667, 0.5229], ["N", 0.5, 0.5, 0.5229], ["N", 0.6667, 0.8333, 0.5229], ["N", 0.5, 0.0, 0.5229], ["N", 0.6667, 0.3333, 0.5229], ["N", 0.8333, 0.6667, 0.5229], ["N", 0.8333, 0.1667, 0.5229], ["Ga", 0.0, 0.5, 0.4816], ["Ga", 0.1667, 0.8333, 0.4816], ["Ga", 0.0, 0.0, 0.4816], ["Ga", 0.1667, 0.3333, 0.4816], ["Ga", 0.3333, 0.6667, 0.4816], ["Ga", 0.3333, 0.1667, 0.4816], ["Ga", 0.5, 0.5, 0.4816], ["Ga", 0.6667, 0.8333, 0.4816], ["Ga", 0.5, 0.0, 0.4816], ["Ga", 0.6667, 0.3333, 0.4816], ["Ga", 0.8333, 0.6667, 0.4816], ["Ga", 0.8333, 0.1667, 0.4816], ["N", 0.1667, 0.6667, 0.4682], ["N", 0.3333, 1.0, 0.4682], ["N", 0.1667, 0.1667, 0.4682], ["N", 0.3333, 0.5, 0.4682], ["N", 0.5, 0.8333, 0.4682], ["N", 0.5, 0.3333, 0.4682], ["N", 0.6667, 0.6667, 0.4682], ["N", 0.8333, 1.0, 0.4682], ["N", 0.6667, 0.1667, 0.4682], ["N", 0.8333, 0.5, 0.4682], ["N", 0.0, 0.8333, 0.4682], ["N", 1.0, 0.3333, 0.4682], ["Ga", 0.1667, 0.6667, 0.4269], ["Ga", 0.3333, 1.0, 0.4269], ["Ga", 0.1667, 0.1667, 0.4269], ["Ga", 0.3333, 0.5, 0.4269], ["Ga", 0.5, 0.8333, 0.4269], ["Ga", 0.5, 0.3333, 0.4269], ["Ga", 0.6667, 0.6667, 0.4269], ["Ga", 0.8333, 1.0, 0.4269], ["Ga", 0.6667, 0.1667, 0.4269], ["Ga", 0.8333, 0.5, 0.4269], ["Ga", 0.0, 0.8333, 0.4269], ["Ga", 1.0, 0.3333, 0.4269], ["N", 0.0, 0.5, 0.4134], ["N", 0.1667, 0.8333, 0.4134], ["N", 0.0, 0.0, 0.4134], ["N", 0.1667, 0.3333, 0.4134], ["N", 0.3333, 0.6667, 0.4134], ["N", 0.3333, 0.1667, 0.4134], ["N", 0.5, 0.5, 0.4134], ["N", 0.6667, 0.8333, 0.4134], ["N", 0.5, 0.0, 0.4134], ["N", 0.6667, 0.3333, 0.4134], ["N", 0.8333, 0.6667, 0.4134], ["N", 0.8333, 0.1667, 0.4134], ["Ga", 0.0, 0.5, 0.3722], ["Ga", 0.1667, 0.8333, 0.3722], ["Ga", 0.0, 0.0, 0.3722], ["Ga", 0.1667, 0.3333, 0.3722], ["Ga", 0.3333, 0.6667, 0.3722], ["Ga", 0.3333, 0.1667, 0.3722], ["Ga", 0.5, 0.5, 0.3722], ["Ga", 0.6667, 0.8333, 0.3722], ["Ga", 0.5, 0.0, 0.3722], ["Ga", 0.6667, 0.3333, 0.3722], ["Ga", 0.8333, 0.6667, 0.3722], ["Ga", 0.8333, 0.1667, 0.3722], ["N", 0.1667, 0.6667, 0.3587], ["N", 0.3333, 1.0, 0.3587], ["N", 0.1667, 0.1667, 0.3587], ["N", 0.3333, 0.5, 0.3587], ["N", 0.5, 0.8333, 0.3587], ["N", 0.5, 0.3333, 0.3587], ["N", 0.6667, 0.6667, 0.3587], ["N", 0.8333, 1.0, 0.3587], ["N", 0.6667, 0.1667, 0.3587], ["N", 0.8333, 0.5, 0.3587], ["N", 0.0, 0.8333, 0.3587], ["N", 1.0, 0.3333, 0.3587], ["H", 0.3333, 1.0, 0.3372], ["H", 0.1667, 0.1667, 0.3372], ["H", 0.3333, 0.5, 0.3372], ["H", 0.5, 0.8333, 0.3372], ["H", 0.6667, 0.6667, 0.3372], ["H", 0.6667, 0.1667, 0.3372], ["H", 0.8333, 0.5, 0.3372], ["H", 0.0, 0.8333, 0.3372], ["H", 1.0, 0.3333, 0.3372], ["Ga", 0.0015, 0.5001, 0.9984], ["Ga", 0.1666, 0.8342, 0.0008], ["Ga", 0.9998, 0.999, 0.9986], ["Ga", 0.1703, 0.3393, 0.9986], ["Ga", 0.3343, 0.6693, 0.9993], ["Ga", 0.3342, 0.1666, 0.0006], ["Ga", 0.5068, 0.5048, 0.9989], ["Ga", 0.6657, 0.8322, 0.0031], ["Ga", 0.4951, 0.9995, 0.0046], ["Ga", 0.6734, 0.3283, 0.9983], ["Ga", 0.8344, 0.6665, 0.9991], ["Ga", 0.8366, 0.1627, 0.9986], ["N", 0.1672, 0.6678, 0.0131], ["N", 0.33, 0.0014, 0.0159], ["N", 0.1672, 0.1687, 0.0119], ["N", 0.3381, 0.5028, 0.0131], ["N", 0.4984, 0.8339, 0.015], ["N", 0.5059, 0.3339, 0.0113], ["N", 0.6691, 0.6665, 0.0146], ["N", 0.8365, 0.0, 0.0138], ["N", 0.6699, 0.1624, 0.0137], ["N", 0.8335, 0.4981, 0.0125], ["N", 0.0008, 0.8349, 0.013], ["N", 0.9996, 0.3307, 0.0127], ["Ga", 0.1668, 0.6666, 0.0542], ["Ga", 0.332, 1.0, 0.0559], ["Ga", 0.1662, 0.1672, 0.0538], ["Ga", 0.3341, 0.5005, 0.0541], ["Ga", 0.4991, 0.8324, 0.0554], ["Ga", 0.5016, 0.334, 0.0537], ["Ga", 0.667, 0.6659, 0.0549], ["Ga", 0.8345, 0.0009, 0.0546], ["Ga", 0.6684, 0.1669, 0.0548], ["Ga", 0.8336, 0.5, 0.0538], ["Ga", 0.9997, 0.8336, 0.0542], ["Ga", 1.0, 0.333, 0.0539], ["N", 0.0, 0.5, 0.0682], ["N", 0.1667, 0.8333, 0.0682], ["N", 0.0, 0.0, 0.0682], ["N", 0.1667, 0.3333, 0.0682], ["N", 0.3333, 0.6667, 0.0682], ["N", 0.3333, 0.1667, 0.0682], ["N", 0.5, 0.5, 0.0682], ["N", 0.6667, 0.8333, 0.0682], ["N", 0.5, 0.0, 0.0682], ["N", 0.6667, 0.3333, 0.0682], ["N", 0.8333, 0.6667, 0.0682], ["N", 0.8333, 0.1667, 0.0682], ["Ga", 0.0, 0.5, 0.1094], ["Ga", 0.1667, 0.8333, 0.1094], ["Ga", 0.0, 0.0, 0.1094], ["Ga", 0.1667, 0.3333, 0.1094], ["Ga", 0.3333, 0.6667, 0.1094], ["Ga", 0.3333, 0.1667, 0.1094], ["Ga", 0.5, 0.5, 0.1094], ["Ga", 0.6667, 0.8333, 0.1094], ["Ga", 0.5, 0.0, 0.1094], ["Ga", 0.6667, 0.3333, 0.1094], ["Ga", 0.8333, 0.6667, 0.1094], ["Ga", 0.8333, 0.1667, 0.1094], ["N", 0.1667, 0.6667, 0.1229], ["N", 0.3333, 1.0, 0.1229], ["N", 0.1667, 0.1667, 0.1229], ["N", 0.3333, 0.5, 0.1229], ["N", 0.5, 0.8333, 0.1229], ["N", 0.5, 0.3333, 0.1229], ["N", 0.6667, 0.6667, 0.1229], ["N", 0.8333, 1.0, 0.1229], ["N", 0.6667, 0.1667, 0.1229], ["N", 0.8333, 0.5, 0.1229], ["N", 0.0, 0.8333, 0.1229], ["N", 1.0, 0.3333, 0.1229], ["Ga", 0.1667, 0.6667, 0.1641], ["Ga", 0.3333, 1.0, 0.1641], ["Ga", 0.1667, 0.1667, 0.1641], ["Ga", 0.3333, 0.5, 0.1641], ["Ga", 0.5, 0.8333, 0.1641], ["Ga", 0.5, 0.3333, 0.1641], ["Ga", 0.6667, 0.6667, 0.1641], ["Ga", 0.8333, 1.0, 0.1641], ["Ga", 0.6667, 0.1667, 0.1641], ["Ga", 0.8333, 0.5, 0.1641], ["Ga", 0.0, 0.8333, 0.1641], ["Ga", 1.0, 0.3333, 0.1641], ["N", 0.0, 0.5, 0.1776], ["N", 0.1667, 0.8333, 0.1776], ["N", 0.0, 0.0, 0.1776], ["N", 0.1667, 0.3333, 0.1776], ["N", 0.3333, 0.6667, 0.1776], ["N", 0.3333, 0.1667, 0.1776], ["N", 0.5, 0.5, 0.1776], ["N", 0.6667, 0.8333, 0.1776], ["N", 0.5, 0.0, 0.1776], ["N", 0.6667, 0.3333, 0.1776], ["N", 0.8333, 0.6667, 0.1776], ["N", 0.8333, 0.1667, 0.1776], ["Ga", 0.0, 0.5, 0.2188], ["Ga", 0.1667, 0.8333, 0.2188], ["Ga", 0.0, 0.0, 0.2188], ["Ga", 0.1667, 0.3333, 0.2188], ["Ga", 0.3333, 0.6667, 0.2188], ["Ga", 0.3333, 0.1667, 0.2188], ["Ga", 0.5, 0.5, 0.2188], ["Ga", 0.6667, 0.8333, 0.2188], ["Ga", 0.5, 0.0, 0.2188], ["Ga", 0.6667, 0.3333, 0.2188], ["Ga", 0.8333, 0.6667, 0.2188], ["Ga", 0.8333, 0.1667, 0.2188], ["N", 0.1667, 0.6667, 0.2323], ["N", 0.3333, 1.0, 0.2323], ["N", 0.1667, 0.1667, 0.2323], ["N", 0.3333, 0.5, 0.2323], ["N", 0.5, 0.8333, 0.2323], ["N", 0.5, 0.3333, 0.2323], ["N", 0.6667, 0.6667, 0.2323], ["N", 0.8333, 1.0, 0.2323], ["N", 0.6667, 0.1667, 0.2323], ["N", 0.8333, 0.5, 0.2323], ["N", 0.0, 0.8333, 0.2323], ["N", 1.0, 0.3333, 0.2323], ["H", 0.3333, 1.0, 0.2538], ["H", 0.1667, 0.1667, 0.2538], ["H", 0.3333, 0.5, 0.2538], ["H", 0.5, 0.8333, 0.2538], ["H", 0.6667, 0.6667, 0.2538], ["H", 0.6667, 0.1667, 0.2538], ["H", 0.8333, 0.5, 0.2538], ["H", 0.0, 0.8333, 0.2538], ["H", 1.0, 0.3333, 0.2538], ["O", 0.1901, 0.3741, 0.9604], ["O", 0.345, 0.996, 0.9201], ["O", 0.1458, 0.9037, 0.6257], ["Sc", 0.9611, 0.1071, 0.7086], ["P", 0.6708, 0.7196, 0.7695], ["Sc", 0.5234, 0.8682, 0.9429], ["O", 0.897, 0.2699, 0.7025], ["O", 0.7596, 0.0014, 0.7287], ["Sc", 0.6712, 0.519, 0.6968], ["O", 0.0539, 0.8038, 0.6752], ["O", 0.5435, 0.3883, 0.8739], ["O", 0.5082, 0.819, 0.73], ["P", 0.5452, 0.484, 0.7543], ["P", 0.1529, 0.7091, 0.8374], ["O", 0.1032, 0.7261, 0.8077], ["O", 0.0184, 0.4097, 0.7924], ["O", 0.6966, 0.3677, 0.629], ["Sc", 0.1607, 0.2288, 0.8845], ["O", 0.4925, 0.0597, 0.864], ["O", 0.8753, 0.147, 0.9581], ["O", 0.5895, 0.2766, 0.9194], ["O", 0.2981, 0.4198, 0.9036], ["O", 0.2933, 0.0265, 0.6684], ["O", 0.6376, 0.4398, 0.7406], ["P", 0.8843, 0.9848, 0.834], ["O", 0.0422, 0.7747, 0.7505], ["O", 0.7126, 0.2771, 0.9629], ["P", 0.3241, 0.9965, 0.9514], ["P", 0.8493, 0.0074, 0.6417], ["P", 0.5943, 0.7118, 0.6508], ["O", 0.0797, 0.3154, 0.7362], ["O", 0.9769, 0.0131, 0.6282], ["O", 0.2841, 0.7103, 0.7583], ["Sc", 0.9361, 0.4622, 0.8826], ["O", 0.4464, 0.9803, 0.9658], ["O", 0.3392, 0.1356, 0.9619], ["Sc", 0.6276, 0.7939, 0.8827], ["Sc", 0.8897, 0.6798, 0.8224], ["P", 0.211, 0.4687, 0.6492], ["O", 0.8609, 0.0651, 0.8092], ["O", 0.0039, 0.1042, 0.8503], ["O", 0.1876, 0.8714, 0.9621], ["Sc", 0.6633, 0.0249, 0.7947], ["O", 0.2718, 0.859, 0.8466], ["P", 0.1805, 0.8857, 0.6562], ["O", 0.8408, 0.6857, 0.7171], ["O", 0.9194, 0.873, 0.8234], ["O", 0.2827, 0.7687, 0.707], ["O", 0.8248, 0.6781, 0.9615], ["O", 0.8341, 0.3243, 0.9157], ["O", 0.3494, 0.2568, 0.6264], ["O", 0.0105, 0.49, 0.9611], ["O", 0.8529, 0.007, 0.673], ["Sc", 0.3218, 0.2356, 0.6665], ["O", 0.6364, 0.8168, 0.7835], ["O", 0.9873, 1.0, 0.9589], ["O", 0.865, 0.5057, 0.7851], ["Sc", 0.3621, 0.5262, 0.9406], ["O", 0.6087, 0.5675, 0.7844], ["O", 0.6949, 0.6422, 0.8946], ["O", 0.5277, 0.6104, 0.6264], ["O", 0.8037, 0.9299, 0.921], ["Sc", 0.29, 0.5389, 0.8737], ["Sc", 0.4384, 0.17, 0.8907], ["O", 0.1215, 0.4935, 0.6705], ["P", 0.9311, 0.8, 0.7372], ["Sc", 0.0213, 0.2935, 0.8299], ["Sc", 0.2894, 0.3845, 0.7127], ["P", 0.8243, 0.5044, 0.6394], ["O", 0.5723, 0.033, 0.7025], ["O", 0.8548, 0.3156, 0.752], ["O", 0.3115, 0.4412, 0.6666], ["O", 0.818, 0.6315, 0.6276], ["O", 0.7529, 0.2424, 0.7991], ["O", 0.5931, 0.643, 0.7412], ["Sc", 0.0296, 0.3693, 0.9365], ["Sc", 0.0861, 0.638, 0.7682], ["O", 0.9132, 0.3443, 0.8521], ["O", 0.6556, 0.8375, 0.9651], ["O", 0.6615, 0.6645, 0.6722], ["O", 0.8249, 0.5083, 0.6718], ["O", 0.9625, 0.5148, 0.6293], ["O", 0.0317, 0.5189, 0.7263], ["P", 0.6137, 0.5419, 0.8694], ["O", 0.1093, 0.4993, 0.8988], ["O", 0.2048, 0.6086, 0.839], ["O", 0.3591, 0.6898, 0.961], ["O", 0.8127, 0.1114, 0.6289], ["O", 0.5153, 0.6002, 0.8609], ["O", 0.7505, 0.9124, 0.8512], ["O", 0.2427, 0.7864, 0.6552], ["O", 0.5228, 0.533, 0.9601], ["P", 0.3463, 0.7159, 0.7292], ["O", 0.2595, 0.1362, 0.8816], ["O", 0.1933, 0.3669, 0.8517], ["O", 0.2801, 0.5963, 0.6295], ["O", 0.5008, 0.9374, 0.8205], ["O", 0.8299, 0.7766, 0.7659], ["O", 0.502, 0.9998, 0.6317], ["P", 0.6156, 0.9863, 0.7287], ["O", 0.4548, 0.8129, 0.8676], ["Sc", 0.4511, 0.9212, 0.6678], ["P", 0.9711, 0.3572, 0.7277], ["P", 0.9152, 0.0536, 0.9388], ["O", 0.5097, 0.7176, 0.9163], ["O", 0.5913, 0.0385, 0.7568], ["P", 0.867, 0.3668, 0.7841], ["O", 0.3912, 0.395, 0.7534], ["O", 0.7269, 0.5836, 0.8454], ["O", 0.0171, 0.6647, 0.8548], ["O", 0.4662, 0.3757, 0.6943], ["O", 0.982, 0.9474, 0.7284], ["O", 0.719, 0.8494, 0.6316], ["O", 0.6426, 0.0797, 0.9267], ["P", 0.4401, 0.9208, 0.8501], ["P", 0.6897, 0.2341, 0.9315], ["O", 0.1615, 0.2, 0.6945], ["Sc", 0.6974, 0.7035, 0.9407], ["Sc", 0.0897, 0.6406, 0.6859], ["O", 0.0153, 0.1663, 0.9177], ["O", 0.3301, 0.5775, 0.721], ["O", 0.1233, 0.3387, 0.6303], ["O", 0.5133, 0.7738, 0.6635]]}, "definitions": "The barrier for holes is the channel's valence edge less the insulator's, and that for electrons is the insulator's conduction edge less the channel's. By our own rule, the glass's valence edge passes over one filled level for every 20 anions, which in oxides usually puts it 0.2 to 0.7 eV under the highest, and with nitrogen can put it further. Its conduction edge passes over up to as many empty levels that are spread over fewer than ten atoms.", "run_times": ["r²SCAN and HSE06 on the channel's crystal (4 atoms): 11 s on 16 vCPUs (Intel Xeon).", "melt, quench and vibrations of the glass with PET-MAD, 6 runs (108 atoms): 1,776 to 3,409 s each on 4 vCPUs (AMD EPYC).", "r²SCAN relaxation of the glass in the DFT code, 6 runs (108 atoms): 344 to 529 s each on 16 vCPUs (AMD EPYC, Intel Xeon).", "levels of the glass in the DFT code, once with HSE06 and twice with dielectric-dependent PBE0, 6 runs (108 atoms): 253 to 721 s each on 16 vCPUs (AMD EPYC, Intel Xeon).", "melt and quench of the insulator on the channel with PET-MAD, 10 runs (291 atoms): 1,222 to 1,994 s each on 16 vCPUs (AMD EPYC).", "r²SCAN relaxation of the stack in the DFT code, 10 runs (381 atoms): 354 to 1,267 s each on 16 vCPUs (AMD EPYC, Intel Xeon)."]}